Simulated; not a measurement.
{"formula": "CaFe5As3", "space_group": "P2_1/m", "property": "electric field gradients and quadrupole couplings", "method": {"name": "r²SCAN", "program": "dft", "known_error": "In our tests on 74 crystals, none a known magnet or with a U, 83 quadrupole couplings lay typically 10% from the measured ones, but small ones can be far off, and in four salts with nearly degenerate d orbitals Fe's Mössbauer splittings were mostly 1.6 to 3 times too large."}, "notes": ["The gradients are for atoms at rest. Vzz is the tensor's principal value of largest size. A coupling is the size of eQVzz/h, for the isotope's tabulated quadrupole moment Q (Stone, IAEA, INDC(NDS)-0833, 2021). A site's number counts its element's sites in the structure's order.", "The gradients are those of the magnetic state, whose order, uneven filling of the orbitals or slight distortion can give a site a gradient or an asymmetry that the structure's symmetry forbids. Where it makes a site's atoms differ, the largest is given. An NQR line leaves out the hyperfine field of that order, which would split it.", "The remaining notes are on the crystal's structure and ground state.", "r²SCAN puts the magnetic metals Cr, Fe and Co too low in energy beside many of their compounds, so one that has been made can seem unstable, most of all where that element is among its competing phases.", "r²SCAN can give a metal moments that are too large, or that the real one lacks, and can choose the wrong order."], "caution": "Some of these results are doubtful; see the notes after them.", "values": {"sites": {"Ca": {"Vzz_1e21_V_per_m2": 0.62, "asymmetry": 0.9, "isotope": "43Ca", "quadrupole_coupling_size_MHz": 0.607, "highest_NQR_line_MHz": 0.119}, "Fe1": {"Vzz_1e21_V_per_m2": 1.91, "asymmetry": 0.8}, "Fe2": {"Vzz_1e21_V_per_m2": 0.68, "asymmetry": 0.94}, "Fe3": {"Vzz_1e21_V_per_m2": 2.1, "asymmetry": 0.77}, "Fe4": {"Vzz_1e21_V_per_m2": -3.41, "asymmetry": 0.6}, "Fe5": {"Vzz_1e21_V_per_m2": 0.89, "asymmetry": 0.07}, "As1": {"Vzz_1e21_V_per_m2": -3.83, "asymmetry": 0.06, "Vzz_axis": "towards a neighbouring Fe", "isotope": "75As", "quadrupole_coupling_size_MHz": 28.8, "highest_NQR_line_MHz": 14.4}, "As2": {"Vzz_1e21_V_per_m2": -3.25, "asymmetry": 0.21, "Vzz_axis": "towards a neighbouring Fe", "isotope": "75As", "quadrupole_coupling_size_MHz": 24.5, "highest_NQR_line_MHz": 12.3}, "As3": {"Vzz_1e21_V_per_m2": -3.28, "asymmetry": 0.8, "Vzz_axis": "along b", "isotope": "75As", "quadrupole_coupling_size_MHz": 24.7, "highest_NQR_line_MHz": 13.6}}}, "structure": {"cell": {"a": 7.256, "b": 3.757, "c": 10.166, "beta": 100.2}, "sites": [["Ca", "2e", 0.1909, 0.25, 0.2745], ["Fe", "2e", 0.1015, 0.25, 0.5979], ["Fe", "2e", 0.3805, 0.25, 0.0063], ["Fe", "2e", 0.4499, 0.25, 0.5912], ["Fe", "2e", 0.6876, 0.25, 0.2468], ["Fe", "2e", 0.8709, 0.25, 0.9958], ["As", "2e", 0.1007, 0.25, 0.8397], ["As", "2e", 0.568, 0.25, 0.832], ["As", "2e", 0.7542, 0.25, 0.5041]], "relaxed_in": "r²SCAN", "starting_structure": "a measured one from the Crystallography Open Database"}, "ground_state": {"method": "r²SCAN", "program": "dft", "energy_above_hull_meV_per_atom": 41, "magnetic_order": "ferrimagnetic"}, "notes_on_the_results": {"notes": ["By Löwdin's projections, As1's p orbital along the axis of Vzz holds 1.38 electrons, and the two across it 1.38 each on average; As2's p orbital along the axis of Vzz holds 1.38 electrons, and the two across it 1.38 each on average; As3's p orbital along the axis of Vzz holds 1.40 electrons, and the two across it 1.39 each on average. These counts move charge from anions to cations, so they compare only between sites with like neighbours, and to about 0.03 electron. In our tests an imbalance of under 0.2 electron followed the gradient poorly.", "At Ca, Fe1, Fe2, Fe3, Fe4 and Fe5, a coarser mesh of k-points may change the gradient by up to a quarter, or by 0.04 × 10²¹ V/m² where it is small.", "Where the asymmetry is near 1, Vzz's sign and axis say little."]}, "run_times": {"this_property": ["r²SCAN single point with electric field gradients, 2 runs (18 atoms, spin-polarised): 95 s (336 k-points) and 2.3 min (700 k-points) on 16 vCPUs (AMD EPYC).", "r²SCAN single point (18 atoms, 336 k-points, spin-polarised): 2.1 min on 16 vCPUs (AMD EPYC).", "Together these used 96 vCPU-minutes."]}}